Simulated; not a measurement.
{"formula": "PtCu6Au5", "space_group": "Immm", "property": "Mössbauer parameters", "of": {"nucleus": "197Au"}, "method": {"name": "r²SCAN", "program": "dft", "known_error": "Those of linear gold(I) were 11 to 38% too small, and those of square-planar gold(III) up to 1.9 mm/s off, most of all where the measured one is near zero."}, "notes": ["Spin–orbit coupling is left out, which can move the gradients at and beside Pt and Au. In our tests it moved some heavy elements' by next to nothing, and Bi's in Bi₂Se₃ by over half."], "caution": "Some of these results are doubtful; see the notes after them.", "structure": {"cell": {"a": 3.976, "b": 7.252, "c": 11.911}, "sites": [["Pt", "2a", 0, 0, 0], ["Cu", "4h", 0, 0.2541, 0.5], ["Cu", "8l", 0, 0.2478, 0.1642], ["Au", "2d", 0.5, 0, 0.5], ["Au", "4i", 0, 0, 0.3331], ["Au", "4j", 0.5, 0, 0.1663]], "relaxed_in": "r²SCAN", "starting_structure": "a calculated one from the Alexandria database"}, "values": {"sites": {"Au1": {"isomer_shift_mm_per_s": null, "quadrupole_splitting_mm_per_s": 0.72, "Vzz_1e21_V_per_m2": 6.76, "asymmetry": 0.04, "Vzz_axis": "along b"}, "Au2": {"isomer_shift_mm_per_s": null, "quadrupole_splitting_mm_per_s": 0.99, "Vzz_1e21_V_per_m2": 9.35, "asymmetry": 0.08, "Vzz_axis": "along b"}, "Au3": {"isomer_shift_mm_per_s": null, "quadrupole_splitting_mm_per_s": 1.22, "Vzz_1e21_V_per_m2": 11.5, "asymmetry": 0.06, "Vzz_axis": "along b"}}}, "ground_state": {"method": "r²SCAN", "program": "dft", "energy_above_hull_meV_per_atom": 0, "magnetic_order": "none"}, "notes_on_the_results": {"notes": ["The parameters are for atoms at rest. Velocities are for the γ ray of 77.3 keV. The splitting has the sign of eQVzz, for the ground level's tabulated quadrupole moment Q of +547 mb (Stone, IAEA, INDC(NDS)-0833, 2021). A site's number counts its element's sites in the structure's order.", "At Au1 the isomer shift comes out as +1.25 mm/s.", "At Au1, a coarser mesh of k-points changes the quadrupole splitting by 0.08 mm/s.", "At Au2 the isomer shift comes out as +1.42 mm/s.", "At Au2, a coarser mesh of k-points changes the quadrupole splitting by 0.07 mm/s.", "At Au3 the isomer shift comes out as +1.45 mm/s.", "By Löwdin's projections in the DFT code, Au1's d orbitals hold 9.75 electrons, and dxy + dx²−y² − (dxz + dyz)/2 − dz² is −0.02, with z along the axis of Vzz; Au2's d orbitals hold 9.75 electrons, and dxy + dx²−y² − (dxz + dyz)/2 − dz² is −0.02, with z along the axis of Vzz; Au3's d orbitals hold 9.73 electrons, and dxy + dx²−y² − (dxz + dyz)/2 − dz² is −0.03, with z along the axis of Vzz. These counts move charge from anions to cations, so they compare only between sites with like neighbours, and to about 0.03 electron. A positive imbalance makes Vzz more positive, but uneven p orbitals, which aren't counted, often outweigh it.", "The isomer shift is against a source in Pt, from the density at the nucleus by a straight line that is fitted to the measured shifts of 12 sites. It misses those by nearly a fifth of their range, so the shift isn't given as a value."]}, "run_times": {"this_property": ["r²SCAN single point with electric field gradients (12 atoms, 1,080 k-points): 72 s on 4 vCPUs (Intel Xeon).", "r²SCAN single point with electric field gradients on a coarser k-mesh as a check (12 atoms, 540 k-points): 26 s on 4 vCPUs (Intel Xeon).", "r²SCAN single point (12 atoms, 540 k-points): 17 s on 16 vCPUs (AMD EPYC).", "Together these used 11 vCPU-minutes."]}}